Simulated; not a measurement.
{"formula": "CuHg2GaTe4", "space_group": "I-42m", "property": "Pockels effect", "method": {"name": "r²SCAN perturbation theory for χ⁽²⁾, the Raman tensors and the Born charges, and r²SCAN+rVV10 finite displacements for the vibrations at Γ, in a clamped cell at 0 K and at low optical frequency", "program": "The DFT code, with our own scripts for combining those by Veithen, Gonze and Ghosez's formula", "known_error": "The error of these figures isn't known, since our tests against measurement counted no such run."}, "notes": ["Copper's filled 3d levels lie too high in r²SCAN, which often makes the gap far too narrow, so the electrons' response may be several times too large.", "The remaining notes are on the crystal's structure and ground state.", "r²SCAN+rVV10 puts Cu's and Ag's filled d levels too high, so such a compound's gap is typically 0.6 to 1.1 eV too narrow, and can close."], "caution": "Some of these results are doubtful; see the notes after them.", "structure": {"cell": {"a": 6.214, "c": 12.686}, "sites": [["Cu", "2a", 0, 0, 0], ["Hg", "4d", 0, 0.5, 0.25], ["Ga", "2b", 0, 0, 0.5], ["Te", "8i", 0.245, 0.245, 0.1117]], "relaxed_in": "r²SCAN+rVV10", "starting_structure": "a calculated one, made by putting other elements into a structure from the Materials Project or the Crystallography Open Database and relaxing it with the learned potential PET-OMat"}, "values": {"largest_r_pm_per_V": null, "largest_n3r_pm_per_V": null, "largest_n3r_over_the_permittivity_along_the_field_pm_per_V": null}, "ground_state": {"method": "r²SCAN+rVV10", "program": "dft", "energy_above_hull_meV_per_atom": 13, "magnetic_order": "none"}, "notes_on_the_results": {"notes": ["This run failed a check, so its figures are only in these notes, as calculated, and aren't given as values. In r²SCAN+rVV10 the gap is only 0.08 eV, under our limit of 0.3 eV, below which a response of third order may be far off. In r²SCAN+rVV10 the least direct gap is only 0.08 eV, under our limit of 0.7 eV, below which a response of third order depends strongly on the gap, and may not be converged. In r²SCAN+rVV10 the gap is only 0.08 eV, under our limit of 0.1 eV, below which the response to a field may not be converged.", "The electrons' response keeps r²SCAN's own gap, which is about 0.1 eV on its k-mesh, though a mesh can miss the band edges. The cell is clamped, as above its acoustic resonances, so the part that a piezoelectric strain adds is left out.", "r in pm/V, with its electrons' and its ions' parts in brackets, and x, y and z along a, b and c: r₄₁ = −27.6 (−21.4, −6.27), r₆₃ = −16.1 (−19.1, +2.93), and symmetry gives the rest.", "The largest coefficient for any polarisation of the light and direction of the field is 28.9 pm/V, for light polarised at θ = 48° from z and φ = 45° from x, and a field at θ = 72° from z and φ = 45° from x. The clamped permittivity along that field is 23.7.", "Of that coefficient, taken as positive, the electrons give +23.4 pm/V and the ions +5.45. The ions' largest parts come from the vibrations at 28 cm⁻¹ (+6.71 pm/V, with its kinetic energy 40% on Te, 39% on Hg and 12% on Cu) and 127 cm⁻¹ (−0.88 pm/V, with 74% on Te and 23% on Hg).", "The electrons' refractive index n at low frequency is 3.934 for light polarised across c and 3.717 along it. A field E changes the refractive index n by −n³rE/2.", "The product n³r reaches 1631 pm/V, for about the same light and field as r.", "The ratio of n³r to the clamped permittivity along the field reaches 71.5 pm/V, for light polarised at θ = 55° from z and φ = 45° from x, and a field at θ = 51° from z and φ = 45° from x. There n is 3.857, the clamped permittivity is 21.7, and r is 27.1 pm/V, of which the electrons give +23.7 pm/V and the ions +3.40. The ions' largest part comes from the vibration at 28 cm⁻¹ (+5.21 pm/V, with its kinetic energy 40% on Te, 39% on Hg and 12% on Cu).", "Spin–orbit coupling, which this response leaves out, closes the crystal's calculated gap, and if it closes the real one these values don't hold.", "The remaining notes are on the crystal's structure and ground state.", "Another structure of this formula, one from Alexandria in space group I-4, lies 13 meV per atom below the crystal."]}, "run_times": {"this_property": ["r²SCAN DFPT Raman tensors and χ⁽²⁾ with their ground state (8 atoms, 4×4×4 k-mesh, 8×8×8 k-mesh for the density and further k-points of its own for the field's response): 38 min on 16 vCPUs (AMD EPYC).", "r²SCAN+rVV10 finite-difference Γ-point phonons with their ground state (8 atoms, 147 k-points): 79 s on 16 vCPUs (AMD EPYC).", "r²SCAN DFPT permittivity and Born charges with their ground state (8 atoms, 147 k-points, 245-point k-mesh for the density and further k-points of its own for the field's response): 97 s on 16 vCPUs (AMD EPYC).", "Together these used 11 vCPU-hours."]}}